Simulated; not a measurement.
{"formula": "WMo3", "space_group": "R-3m", "property": "surface energy and work function", "of": {"face": "(1 1 -2 0)", "terminations": ["2 Mo, with WMo at 2.23 Å beneath it as cut", "WMo, with 2 Mo at 2.23 Å beneath it as cut"]}, "method": {"name": "r²SCAN on a slab", "program": "dft", "known_error": "In our r²SCAN tests, work functions were 0.2 eV too low on average and up to 0.7 (37 faces of 16 crystals), and five elements' mean surface energies within 21% of measurement; compounds' are untested."}, "notes": ["The surface stress is rough: in our test on one face of a metal, it went from 0.8 to 1.9 N/m with the mesh and the thickness.", "The cut breaks 28.4 Mo–Mo (2.73 to 3.16 Å) and 28.4 W–Mo (2.73 to 3.16 Å) bonds per nm², for the two new faces together.", "The slab's two sides differ, so its energy and stress are their means, and any pair of numbers is in the order of the terminations.", "The slab is bare and stoichiometric. A learned potential (PET-OMat) chose its cut and starting positions, from which r²SCAN relaxed it, with its middle held. A reconstruction may have been missed, and no other thickness was tried.", "The values leave out spin–orbit coupling."], "values": {"mean_surface_energy_J_per_m2": 3.15, "work_function_eV": [4.57, 4.73], "mean_tensile_surface_stress_averaged_over_directions_N_per_m": 3.3, "outer_atoms_move_out_from_slab_middle_A": [{"Mo": -0.09}, {"Mo": -0.08, "W": -0.1}]}, "structure": {"cell": {"a": 8.925, "c": 2.734}, "sites": [["W", "3a", 0, 0, 0], ["Mo", "9e", 0.5, 0, 0]], "relaxed_in": "r²SCAN", "starting_structure": "a calculated one from the Alexandria database", "slab": {"atoms": 12, "thickness_A": 13.4, "surface_cell": {"a": 2.73, "b": 5.23, "gamma": 80.0}}}, "ground_state": {"method": "r²SCAN", "program": "dft", "energy_above_hull_meV_per_atom": 4, "magnetic_order": "none"}, "run_times": {"this_property": ["The learned potential PET-OMat, first guess at the structure, which DFT may not use (4 atoms): 6 s on 4 vCPUs (AMD EPYC).", "The learned potential PET-OMat, screening and relaxations of candidate slabs, 3 runs (at most 112 atoms): from 21 s (1 face) to 82 s (12 faces) on 16 vCPUs (AMD EPYC), summing to 2.1 min.", "r²SCAN relaxation in a fixed cell, 3 runs (cell with vacuum): from 22 s (12 atoms, 98 k-points, 4 steps) to 44 s (24 atoms, 49 k-points, 5 steps) on 16 vCPUs (AMD EPYC), summing to 97 s.", "r²SCAN single point, 3 runs (cell with vacuum): from 26 s (12 atoms, 220 k-points) to 46 s (24 atoms, 121 k-points) on 16 vCPUs (AMD EPYC), summing to 1.8 min.", "r²SCAN single point, 3 runs (4 atoms): from 30 s (3,000 k-points) to 56 s (3,300 k-points) on 4 vCPUs (AMD EPYC), summing to 2.0 min.", "Together these used 97 vCPU-minutes.", "These runs were for 3 cuts of its faces together."]}}